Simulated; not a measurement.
{"formula": "AgAlO2", "space_group": "R-3m", "property": "Seebeck coefficient against doping and temperature", "of": {"carriers": "holes"}, "method": {"name": "Boltzmann equation at a constant relaxation time, on r²SCAN's bands with spin–orbit coupling", "program": "The DFT code and BoltzTraP2 26.3.1", "known_error": "In our only tests with gaps over 1 eV in r²SCAN, on three oxides and TiCoSb, whose gaps reach 2.2 eV, it fell short of all 14 measured coefficients, typically by a third."}, "notes": ["BoltzTraP2 interpolated the bands from 522 k-points that symmetry leaves distinct, and misses further points near the edges by about 1 meV.", "Each mass is that of one parabolic band with as many holes and the same conductivity or Seebeck coefficient.", "The values without an axis are for grains of all orientations side by side.", "While one sign of carrier conducts, the coefficient depends on how the relaxation time changes with energy, and not on its length. The second set of values has scattering in proportion to the density of states, which in doped crystals missed measurements by more, nearly always falling short, and sometimes had the wrong sign.", "Doping only moves the Fermi level in the static crystal's bands, which is crude at 10²¹ per cm³. Phonon drag and polarons are left out, and whether the crystal can be so doped or so heated isn't calculated.", "The remaining notes are on the crystal's structure and ground state.", "r²SCAN puts Cu's and Ag's filled d levels too high, so such a compound's gap is typically 0.8 to 1.5 eV too narrow, and can close."], "caution": "Some of these results are doubtful; see the notes after them.", "values": {"net_doping_per_cm3": [1e+18, 1e+19, 1e+20, 1e+21], "seebeck_coefficient_microvolt_per_K": {"300 K": [760, 562, 364, 172], "600 K": [824, 626, 428, 230], "900 K": [856, 658, 460, 261]}, "seebeck_coefficient_with_scattering_by_density_of_states_microvolt_per_K": {"300 K": [733, 535, 339, 160], "600 K": [824, 626, 428, 236], "900 K": [876, 679, 481, 286]}, "seebeck_coefficient_by_axis_microvolt_per_K": {"a": {"300 K": [762, 564, 366, 175], "600 K": [830, 632, 433, 236], "900 K": [864, 665, 467, 269]}, "c": {"300 K": [756, 558, 360, 166], "600 K": [811, 612, 414, 215], "900 K": [836, 637, 439, 239]}}, "conductivity_over_relaxation_time_1e18_per_ohm_m_s": {"300 K": [0.021, 0.21, 2.1, 20], "600 K": [0.019, 0.19, 1.9, 18], "900 K": [0.018, 0.18, 1.8, 17]}, "conductivity_over_relaxation_time_by_axis_1e18_per_ohm_m_s": {"a": {"300 K": [0.022, 0.22, 2.1, 21], "600 K": [0.02, 0.2, 2.0, 20], "900 K": [0.02, 0.2, 2.0, 19]}, "c": {"300 K": [0.019, 0.19, 1.9, 18], "600 K": [0.016, 0.16, 1.6, 15], "900 K": [0.014, 0.14, 1.4, 14]}}, "fermi_level_below_the_valence_band_top_eV": {"300 K": [-0.17, -0.11, -0.05, 0.02], "600 K": [-0.39, -0.27, -0.15, -0.02], "900 K": [-0.62, -0.44, -0.26, -0.07]}, "conductivity_mass_in_electron_masses": {"300 K": [1.4, 1.4, 1.4, 1.4], "600 K": [1.5, 1.5, 1.5, 1.5], "900 K": [1.6, 1.6, 1.6, 1.6]}, "seebeck_mass_in_electron_masses": {"300 K": [7.9, 7.9, 7.9, 7.5], "600 K": [6.5, 6.5, 6.5, 6.2], "900 K": [5.5, 5.5, 5.5, 5.3]}, "highest_power_factor_over_relaxation_time_1e10_W_per_m_K2_s": {"300 K": 59, "600 K": 97, "900 K": 120}, "doping_at_that_power_factor_per_cm3": {"300 K": 1e+21, "600 K": 1e+21, "900 K": 1e+21}, "seebeck_coefficient_at_that_power_factor_microvolt_per_K": {"300 K": 172, "600 K": 230, "900 K": 261}, "gap_of_these_bands_eV": 1.85}, "structure": {"cell": {"a": 2.88, "c": 18.39}, "sites": [["Ag", "3a", 0, 0, 0], ["Al", "3b", 0, 0, 0.5], ["O", "6c", 0, 0, 0.1148]], "relaxed_in": "r²SCAN", "starting_structure": "a calculated one from the Materials Cloud three-dimensional crystals database, as copied in the data set Massive Atomic Diversity"}, "ground_state": {"method": "r²SCAN", "program": "dft", "energy_above_hull_meV_per_atom": 0, "magnetic_order": "none"}, "notes_on_the_results": {"notes": ["The bands have a gap of 1.85 eV, against a gap of 1.86 eV without spin–orbit coupling.", "Within 0.3 eV of their top, the valence bands have maxima at the zone-boundary point k = (0, 0.5, 1) (3 valleys). Here k is in the reciprocal axes of the conventional cell. Valleys with a barrier of under 15 meV between them count as one.", "The highest power factor is sought among the dopings of 10¹⁷ to 10²¹ per cm³ that give the coefficient the carriers' own sign, and leave the Fermi level within 0.5 eV of the gap. At 300, 600 and 900 K it is still rising at one of those limits."]}, "run_times": {"this_property": ["r²SCAN+SOC single point with band energies, 2 runs (4 atoms, 256 k-points): 20 s (bands at 111 k-points) and 28 s (bands at 186 k-points) on 4 vCPUs.", "r²SCAN+SOC single point with band energies (4 atoms, 256 k-points, bands at 265 k-points): 5 s on 16 vCPUs (AMD EPYC).", "BoltzTraP2, band interpolation and Boltzmann transport (4 atoms, 3 bands, 522 irreducible k-points): 13 s on 4 vCPUs (Intel Xeon).", "BoltzTraP2, band interpolation and search for valleys (4 atoms, 3 bands, 522 irreducible k-points): 8 s on 4 vCPUs (Intel Xeon).", "Together these used 5.9 vCPU-minutes."]}}